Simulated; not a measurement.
{"formula": "CsSb2F7", "space_group": "C2/c", "property": "band gap", "method": {"name": "HSE06, without phonons or spin–orbit coupling, but for the values that name the coupling", "program": "dft", "known_error": "In our tests on ten ionic halides to which it gave 4 to 6 eV, HSE06 was 1.1 to 2.6 eV narrower than the measured band gap."}, "notes": ["HSE06's band edges were sought on its k-mesh, at points where the ground state's bands lie at or near their edges, and where its own levels pointed to a narrower gap. So a place that symmetry doesn't fix is usually taken from those bands, and is only rough.", "The change that spin–orbit coupling makes to the gap is from HSE06 made self-consistent with it.", "Coordinates of k are in the reciprocal axes of the conventional cell."], "caution": "The crystal's structure or ground state is in some doubt; see the notes after the results.", "values": {"band_gap_eV": 5.75, "gap_type": "indirect", "valence_top_at": "zone-boundary point k = (1, 0, 0)", "conduction_bottom_at": "near k = (0.78, 0.44, −0.39)", "least_direct_gap_eV": 5.92, "least_direct_gap_at": "near k = (0.78, 0.41, −0.33)", "band_gap_with_spin_orbit_eV": 5.7, "least_direct_gap_with_spin_orbit_eV": 5.87}, "structure": {"cell": {"a": 19.683, "b": 5.411, "c": 7.11, "beta": 83.63}, "sites": [["Cs", "4e", 0, 0.7829, 0.25], ["Sb", "8f", 0.1656, 0.256, 0.2357], ["F", "4c", 0.25, 0.25, 0], ["F", "8f", 0.07, 0.3117, 0.3514], ["F", "8f", 0.1182, 0.1253, 1.0313], ["F", "8f", 0.1606, 0.4064, 0.6473]], "relaxed_in": "r²SCAN", "starting_structure": "a calculated one from the Materials Project"}, "ground_state": {"method": "r²SCAN", "program": "dft", "energy_above_hull_meV_per_atom": 20, "band_gap_eV": 4.91, "band_gap_with_spin_orbit_eV": 4.85, "magnetic_order": "none"}, "notes_on_the_results": {"notes": ["The remaining notes are on the crystal's structure and ground state.", "The crystal's relaxation moved far from the starting structure.", "The crystal lies 20 meV per atom above another structure of this formula, a measured one (COD 4343796) in space group C2/c too but with its atoms arranged differently."]}, "run_times": {"this_property": ["HSE06 single point with band energies, 2 runs (20 atoms, 15 k-points): 29 s (bands at 4 k-points) and 31 s (bands at 7 k-points) on 16 vCPUs (AMD EPYC).", "HSE06+SOC single point with band energies (20 atoms, 15 k-points, bands at 4 k-points): 1.9 min on 32 vCPUs (AMD EPYC).", "Together these used 76 vCPU-minutes."]}}